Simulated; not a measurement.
{"formula": "Mo2NiRh6", "space_group": "C2/m", "property": "Bader charges", "method": {"name": "r²SCAN, with Bader's analysis of the density", "program": "our DFT code", "known_error": "In our tests on over 100 crystals, our DFT code's and VASP's mean charges of an element differed by 0.01 e in the median, and by about 0.3 e at most, in perchlorates, where our DFT code's match a calculation with all the electrons."}, "notes": ["Sites are numbered by element in the order of the structure's list, and are given only where an element's atoms differ by 0.05 e or more.", "A Bader charge is not an oxidation state: in a salt it's usually smaller, and in an alloy it also counts how the atoms share the space.", "Our own script averages the atoms' charges, and gives any maximum of the density on a bond between two like atoms of a non-metal or metalloid to those atoms.", "Electrons between the atoms, as in an electride, count as an atom's unless the density has a maximum there."], "structure": {"cell": {"a": 8.437, "b": 3.827, "c": 8.016, "beta": 107.52}, "sites": [["Mo", "4i", 0.3308, 0, 0.7799], ["Ni", "2a", 0, 0, 0], ["Rh", "4i", 0.0001, 0, 0.6739], ["Rh", "4i", 0.3328, 0, 0.4459], ["Rh", "4i", 0.3364, 0, 0.1069]], "relaxed_in": "r²SCAN", "starting_structure": "a calculated one from the Alexandria database"}, "values": {"mean_charges_e": {"Mo": 1.0, "Ni": -0.03, "Rh": -0.33}, "charges_of_unlike_sites_e": {"Rh1": -0.32, "Rh2": -0.26, "Rh3": -0.4}, "mean_basin_volumes_Å3": {"Mo": 12.6, "Ni": 11.0, "Rh": 14.5}}, "ground_state": {"method": "r²SCAN", "program": "our DFT code", "energy_above_hull_meV_per_atom": 77, "magnetic_order": "none"}, "run_times": {"this_property": ["Our DFT code, r²SCAN single point with Bader charges (9 atoms, 768 k-points): 35 s on 16 vCPUs (Intel Xeon)."]}}